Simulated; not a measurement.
{"formula": "Cs2CrCl4", "space_group": "I4/mmm", "property": "magnetocrystalline anisotropy and orbital moments", "method": {"name": "r²SCAN with spin–orbit coupling, by second variation with a local stand-in for r²SCAN's exchange–correlation kernel in the spins' response", "program": "dft", "known_error": "On 20 ferromagnetic metals in our tests, given their measured structures and orders, it had the measured easy direction for 15 and the anisotropy constant within a factor of two for 10, but another order can reverse its sign."}, "notes": ["These values belong to the calculated collinear order, which may well not be the real one, and another order would have others.", "The finest k-mesh has 1,944 points, with 124 empty bands and a smearing of 0.1 eV.", "The remaining notes are on the crystal's structure and ground state.", "A real form can lie above another if it is made at high pressure or temperature. DFT can also misrank two forms, as r²SCAN puts rutile above anatase, and hcp Co above bcc.", "r²SCAN+U+rVV10 can choose the wrong magnetic order, or give one to a crystal that really has none."], "caution": "The crystal's structure or ground state is in some doubt; see the notes after the results.", "structure": {"cell": {"a": 5.114, "c": 16.462}, "sites": [["Cs", "4e", 0, 0, 0.3576], ["Cr", "2a", 0, 0, 0], ["Cl", "4c", 0, 0.5, 0], ["Cl", "4e", 0, 0, 0.1474]], "relaxed_in": "r²SCAN+U+rVV10 (U = 1 eV on Cr)", "starting_structure": "a calculated one from the Materials Project"}, "values": {"anisotropy_constant_MJ_per_m3": null}, "ground_state": {"method": "r²SCAN+U+rVV10", "program": "dft", "energy_above_hull_meV_per_atom": 15, "magnetic_order": "ferromagnetic", "kind_of_order_is_decided_in_this_method": false}, "notes_on_the_results": {"notes": ["None of the figures below is given as a value, since it is an oxide or a halide that comes out as a metal, which is often false and then spoils the anisotropy.", "Spin–orbit coupling is added to the collinear state by second variation. In r²SCAN the spin moments within atomic spheres are Cr 3.49 μB. This calculation leaves out the U, so its moments and gap differ from the ground state's. The net spin moment gives μ₀M = 0.22 T.", "The spins come out lying in the plane at right angles to c. Along c they cost 0.188 meV per magnetic atom more, so K = −0.140 MJ/m³, to within about 0.004 from the k-points and their smearing.", "Orbital moments within atomic spheres, in second variation, with the spins along c and then along a, and positive where parallel to the atom's spin: Cr −0.013 and −0.023 μB.", "The remaining notes are on the crystal's structure and ground state.", "The crystal lies 15 meV per atom above another structure of this formula, one built by analogy with a form of Rb₂CrCl₄, in space group Cmce.", "The magnetic order is undecided, since the lowest states are too close to rank with confidence.", "The Cr ions lie on a symmetry axis and, by a rough count from the net moment, may have their d level partly filled, and no run started from a Jahn–Teller distortion that alternates from ion to ion. So r²SCAN+U+rVV10 could have missed a gap that needs such a distortion, or an order of the orbitals or charges.", "The crystal comes out as a metal with its U, which suits insulators: a U favours moments, and an order of charges or orbitals that would open a gap can be missed."]}, "run_times": {"this_property": ["r²SCAN single point with force-theorem magnetic anisotropy (7 atoms, 243 k-points, spin-polarised): 54 s on 4 vCPUs (AMD EPYC).", "r²SCAN single point with force-theorem magnetic anisotropy (7 atoms, 243 k-points, 1,944-point k-mesh for the non-self-consistent bands, spin-polarised): 74 s on 16 vCPUs (AMD EPYC).", "pymatgen, Ewald sums of magnetic dipoles: 1 s on 4 vCPUs (AMD EPYC).", "Together these used 23 vCPU-minutes."]}}